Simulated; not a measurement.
{"material": "amorphous SiO₂/largely crystalline HfO₂ with an oxide layer of 50% Lu and 50% Ti", "family": "dipole layers between amorphous silica and largely crystalline hafnia", "design": {"dopant": "Lu", "codopant": "Ti", "share": 50}, "added_cations_1e14_per_cm2": {"Lu": 3.63, "Ti": 3.63}, "method": "Learned potentials made this structure. NEP89 quenched the two films, and PET-MAD relaxed them, and then, with every mass set to 25 u, melted the middle of the stack at 5000 K, held it at 3200 K for 4.5 ps, cooled it to 1400 K in 9 ps and then to 100 K, and relaxed it. r²SCAN at 500 eV (PAW, Γ point, dipole correction) then relaxed it for up to 12 steps, towards 0.12 eV/Å. Atoms tagged 0 stayed where the potentials put them, and those tagged 2 moved as one body. The undoped stacks' and crystalline oxides' values were calculated beforehand in the DFT code, with the same PAW files. A threshold shift is the vacuum step of a blank, which is the same stack with a layer of HfO₂, less this stack's.", "check_against_measurements": "This method missed its check: for six elements, differences between mean shifts were 0.32 V off, where 0.25 was allowed and predicting no change gives 0.44. That supports a large change's direction, and not its size. The other quantities are unchecked. No measured shift was compared for Lu. Measured with Ti alone, in other stacks: about +0.25 V for 1 nm of its oxide (Maeng et al., Applied Physics Letters 96, 082905, 2010).", "limits": "There is no silicon channel, gate metal or fixed charge, and the layer was put at the interface by hand. The potentials have no explicit long-range electrostatics. PET-MAD's energies favour large dipoles more than r²SCAN's do, so it probably exaggerates differences between layers. The slab's free faces can set its gap. The melt's height is fixed by an assumed volume for each oxide, which the added thickness mostly repeats.", "note": "This is one small glass. Its step scatters from glass to glass by 0.6 to 1.2 V, depending on the layer, so only the mean of many is a prediction. A state's shares are as the DFT code divides it among the atoms, and another division would give other shares.", "zero_of_the_shifts": "The blank only adds HfO₂ to HfO₂, which should shift nothing, yet its vacuum step lies 0.26 ± 0.05 V from that of the stack with no layer, for an unknown cause. So the zero of these shifts is unsure by about that much, and those from the blank were mostly more negative than the measured ones. This layer's mean shift is negative from the blank and positive from the stack with no layer, so the calculation doesn't show which way it moves a threshold.", "threshold_shift_of_all_cells_V": {"mean": -0.128, "standard_error": 0.069, "cells": 127, "mean_from_the_stack_with_no_layer": 0.135}, "r2SCAN": {"vacuum_step_hafnia_less_silica_eV": -1.587, "slab_gap_eV": 3.327, "highest_filled_state_shares": {"Si": 0.02, "O": 0.91, "Hf": 0.0, "Ti": 0.01, "Lu": 0.05}, "lowest_empty_state_shares": {"Si": 0.01, "O": 0.22, "Hf": 0.05, "Ti": 0.72, "Lu": 0.0}, "threshold_shift_V": 0.194, "largest_force_left_eV_per_angstrom": 0.167, "dopants": {"Lu": {"effective_coordination_number": 5.41, "oxygen_bond_angstrom": 2.211, "share_of_its_oxygens_on_Si": 0.29, "share_of_its_oxygens_on_Hf": 0.81}, "Ti": {"effective_coordination_number": 4.23, "oxygen_bond_angstrom": 1.859, "share_of_its_oxygens_on_Si": 0.38, "share_of_its_oxygens_on_Hf": 0.56}}, "Si_O_Si_bridges": 41, "oxygens_on_one_Si": 14, "O_O_bonds": 0}, "structure_from_the_learned_potentials": {"cell_angstrom": [10.5, 10.5, 29.0], "elements": "Si O O O O O O O O O Si Si O Si O O O O O Si O O Si Si Si O O Si O O O O O Si Si Si Si O O O Si O Si O O Si O Si O O O O O O O Si Si O O Si O Si Si O O Si O O O O O Si Hf Hf O Hf Hf O O O Hf O Hf O O O O O O O O O O O Hf Hf O O O O O O O O O O O Hf O O O Hf O Hf Hf O Hf O O Hf O Hf Hf O O Hf O O Hf O O Hf Hf O Hf O O O Hf O Hf O O Hf O Ti O Lu O Ti O O O O O O O O Lu O Lu Lu Ti Ti O O", "tags": "0100100000001111101000011001101000111101010101101010101100100110000111101112121222122222222111221122211212211212121112121222111221112121111212211111111111111111111111", "positions_angstrom": [[1.001, 0.464, 6.317], [0.576, 8.948, 10.072], [0.733, 9.462, 5.69], [10.414, 1.648, 5.975], [1.522, 1.737, 15.227], [9.079, 9.995, 8.654], [3.467, 5.588, 7.529], [7.79, 6.24, 5.329], [2.524, 7.428, 5.704], [0.857, 7.606, 7.642], [3.625, 1.691, 6.78], [9.263, 5.832, 5.911], [9.218, 1.981, 12.332], [6.212, 9.935, 11.428], [6.789, 0.808, 12.117], [7.136, 3.524, 12.184], [6.898, 6.223, 11.839], [1.061, 4.887, 7.878], [1.43, 2.001, 12.406], [0.24, 6.236, 8.271], [2.949, 3.075, 7.267], [9.174, 3.035, 8.008], [0.988, 7.881, 6.039], [6.863, 4.767, 11.16], [5.046, 4.344, 15.956], [4.939, 6.402, 5.38], [7.831, 2.153, 5.95], [0.092, 1.126, 12.011], [1.503, 7.23, 12.02], [4.55, 7.909, 7.461], [4.819, 2.189, 9.894], [6.599, 3.22, 8.008], [0.977, 0.293, 7.922], [2.572, 4.368, 8.141], [7.743, 2.084, 11.698], [0.094, 10.257, 9.236], [0.322, 7.618, 11.015], [7.453, 9.318, 10.561], [10.41, 6.859, 5.319], [4.331, 6.562, 12.273], [3.802, 6.824, 6.496], [7.861, 2.176, 10.087], [9.294, 2.764, 6.385], [7.902, 4.721, 9.888], [5.089, 1.95, 6.113], [5.579, 7.176, 11.499], [2.938, 4.078, 9.694], [7.906, 3.385, 8.985], [9.702, 3.229, 15.276], [3.947, 0.714, 8.014], [5.817, 8.629, 12.302], [9.305, 6.053, 7.536], [0.128, 0.902, 10.398], [6.349, 5.993, 7.49], [9.487, 7.781, 11.983], [4.194, 3.509, 10.563], [7.565, 9.588, 8.984], [6.233, 4.165, 5.554], [6.567, 3.982, 15.624], [6.339, 5.727, 5.884], [6.504, 0.295, 8.759], [5.008, 0.727, 9.245], [4.309, 10.338, 15.131], [2.498, 0.951, 5.869], [7.126, 8.416, 7.965], [6.422, 2.822, 6.421], [9.533, 4.225, 5.659], [0.112, 6.436, 9.867], [5.585, 7.306, 9.832], [5.383, 4.59, 10.528], [4.863, 10.236, 10.539], [5.906, 7.376, 8.196], [1.633, 3.824, 19.236], [8.764, 8.84, 19.46], [9.986, 5.886, 14.029], [8.796, 7.074, 23.252], [5.743, 8.015, 19.304], [1.792, 8.328, 21.668], [1.874, 5.828, 18.857], [1.795, 0.354, 21.863], [3.544, 9.741, 22.152], [5.294, 8.329, 21.67], [0.405, 7.743, 16.648], [0.048, 5.924, 23.676], [3.544, 3.118, 23.623], [8.795, 5.602, 21.866], [0.045, 8.364, 23.625], [5.293, 3.078, 21.667], [7.041, 3.116, 23.622], [7.044, 8.367, 23.628], [3.546, 0.678, 23.676], [7.43, 7.46, 14.521], [3.533, 4.117, 20.001], [7.536, 7.051, 19.434], [3.545, 4.489, 22.152], [0.045, 9.739, 22.154], [10.421, 4.612, 20.049], [6.977, 9.553, 20.086], [0.045, 3.116, 23.621], [7.044, 0.677, 23.681], [1.795, 3.079, 21.667], [8.903, 0.499, 18.857], [0.154, 9.52, 20.097], [3.545, 5.927, 23.679], [1.769, 6.537, 15.642], [8.794, 8.329, 21.67], [5.297, 0.353, 21.862], [8.094, 2.948, 16.307], [3.965, 8.734, 14.858], [5.294, 5.603, 21.863], [10.285, 7.52, 18.766], [7.044, 9.739, 22.156], [0.383, 10.058, 17.04], [1.796, 7.074, 23.25], [7.09, 0.068, 17.362], [5.478, 7.345, 17.324], [5.719, 7.783, 15.399], [8.794, 0.352, 21.867], [2.655, 9.885, 19.544], [5.295, 1.824, 23.25], [3.87, 7.311, 19.506], [8.794, 1.825, 23.252], [5.294, 7.074, 23.252], [7.043, 5.928, 23.676], [6.938, 2.071, 18.116], [0.699, 0.421, 18.778], [7.139, 4.023, 19.991], [0.045, 0.677, 23.677], [1.796, 1.826, 23.25], [9.926, 5.945, 16.762], [2.301, 1.715, 18.257], [1.854, 7.75, 19.575], [7.043, 4.49, 22.152], [8.263, 0.974, 15.944], [0.046, 4.49, 22.151], [5.903, 9.986, 15.639], [2.156, 8.152, 17.63], [8.941, 3.665, 17.968], [8.638, 2.472, 19.54], [1.797, 5.604, 21.86], [0.487, 4.75, 15.359], [3.541, 8.368, 23.622], [8.794, 3.078, 21.668], [5.31, 3.366, 19.392], [5.306, 9.762, 18.251], [2.777, 2.531, 13.434], [1.698, 3.877, 17.09], [10.23, 0.326, 15.086], [4.821, 4.396, 17.611], [3.814, 0.307, 18.474], [3.865, 0.889, 13.988], [3.793, 3.219, 12.111], [3.981, 3.199, 15.466], [10.04, 8.545, 14.985], [0.169, 2.212, 19.488], [4.647, 1.549, 19.404], [2.008, 4.284, 13.992], [8.033, 8.894, 17.559], [9.089, 5.693, 18.759], [0.044, 10.442, 13.076], [2.664, 6.377, 13.447], [3.403, 6.371, 17.364], [2.614, 2.32, 16.434], [9.134, 7.408, 13.738], [3.685, 0.544, 16.533], [4.612, 5.841, 15.384]]}, "structure_after_r2SCAN": {"cell_angstrom": [10.5, 10.5, 29.0], "elements": "Si O O O O O O O O O Si Si O Si O O O O O Si O O Si Si Si O O Si O O O O O Si Si Si Si O O O Si O Si O O Si O Si O O O O O O O Si Si O O Si O Si Si O O Si O O O O O Si Hf Hf O Hf Hf O O O Hf O Hf O O O O O O O O O O O Hf Hf O O O O O O O O O O O Hf O O O Hf O Hf Hf O Hf O O Hf O Hf Hf O O Hf O O Hf O O Hf Hf O Hf O O O Hf O Hf O O Hf O Ti O Lu O Ti O O O O O O O O Lu O Lu Lu Ti Ti O O", "tags": "0100100000001111101000011001101000111101010101101010101100100110000111101112121222122222222111221122211212211212121112121222111221112121111212211111111111111111111111", "positions_angstrom": [[1.001, 0.464, 6.317], [0.635, 9.008, 9.99], [0.733, 9.462, 5.69], [10.414, 1.648, 5.975], [1.129, 1.685, 14.802], [9.079, 9.995, 8.654], [3.467, 5.588, 7.529], [7.79, 6.24, 5.329], [2.524, 7.428, 5.704], [0.857, 7.606, 7.642], [3.625, 1.691, 6.78], [9.263, 5.832, 5.911], [9.18, 1.735, 12.384], [6.183, 10.001, 11.417], [6.718, 0.872, 12.12], [7.254, 3.563, 12.189], [7.021, 6.283, 11.777], [1.061, 4.887, 7.878], [1.325, 2.214, 12.042], [0.24, 6.236, 8.271], [2.949, 3.075, 7.267], [9.174, 3.035, 8.008], [0.988, 7.881, 6.039], [6.947, 4.79, 11.15], [4.647, 4.249, 15.497], [4.939, 6.402, 5.38], [7.831, 2.153, 5.95], [0.139, 1.135, 11.801], [1.506, 7.311, 11.866], [4.55, 7.909, 7.461], [4.866, 2.228, 9.866], [6.599, 3.22, 8.008], [0.977, 0.293, 7.922], [2.572, 4.368, 8.141], [7.751, 2.078, 11.703], [0.083, 10.277, 9.177], [0.303, 7.695, 10.906], [7.422, 9.364, 10.568], [10.41, 6.859, 5.319], [4.527, 6.648, 12.486], [3.802, 6.824, 6.496], [7.873, 2.19, 10.102], [9.294, 2.764, 6.385], [7.947, 4.732, 9.864], [5.089, 1.95, 6.113], [5.656, 7.214, 11.497], [2.988, 4.12, 9.685], [7.906, 3.385, 8.985], [9.357, 3.25, 14.847], [3.947, 0.714, 8.014], [5.844, 8.684, 12.305], [9.305, 6.053, 7.536], [0.023, 1.012, 10.21], [6.349, 5.993, 7.49], [9.403, 7.878, 11.729], [4.252, 3.55, 10.534], [7.565, 9.588, 8.984], [6.233, 4.165, 5.554], [6.142, 3.908, 15.062], [6.339, 5.727, 5.884], [6.504, 0.295, 8.759], [5.011, 0.75, 9.233], [3.871, 10.202, 14.664], [2.498, 0.951, 5.869], [7.126, 8.416, 7.965], [6.422, 2.822, 6.421], [9.533, 4.225, 5.659], [0.094, 6.452, 9.843], [5.576, 7.318, 9.846], [5.448, 4.638, 10.558], [4.838, 10.267, 10.529], [5.906, 7.376, 8.196], [1.213, 3.854, 18.748], [8.364, 8.831, 18.922], [9.715, 5.756, 13.524], [8.392, 7.074, 22.695], [5.333, 8.011, 18.734], [1.389, 8.328, 21.111], [1.482, 5.811, 18.283], [1.392, 0.353, 21.305], [3.141, 9.74, 21.594], [4.891, 8.328, 21.113], [0.053, 7.773, 16.222], [-0.356, 5.924, 23.118], [3.141, 3.117, 23.066], [8.392, 5.601, 21.309], [-0.359, 8.364, 23.067], [4.89, 3.078, 21.109], [6.637, 3.116, 23.065], [6.641, 8.366, 23.07], [3.143, 0.677, 23.119], [7.17, 7.279, 14.281], [3.125, 4.09, 19.466], [7.13, 7.074, 18.865], [3.142, 4.489, 21.594], [-0.359, 9.739, 21.597], [10.013, 4.672, 19.516], [6.592, 9.549, 19.54], [-0.358, 3.116, 23.064], [6.64, 0.677, 23.124], [1.392, 3.079, 21.109], [8.479, 0.526, 18.298], [-0.175, 9.581, 19.511], [3.142, 5.926, 23.122], [1.44, 6.554, 15.286], [8.39, 8.328, 21.113], [4.893, 0.353, 21.305], [7.69, 2.916, 15.752], [3.474, 8.625, 14.372], [4.89, 5.603, 21.306], [9.922, 7.51, 18.31], [6.641, 9.739, 21.599], [-0.063, 10.026, 16.464], [1.393, 7.073, 22.693], [6.704, 0.027, 16.736], [5.092, 7.368, 16.726], [5.349, 7.668, 14.739], [8.39, 0.352, 21.31], [2.81, 9.607, 19.402], [4.892, 1.824, 22.693], [3.557, 7.097, 18.957], [8.391, 1.824, 22.694], [4.891, 7.074, 22.695], [6.64, 5.927, 23.119], [6.56, 2.033, 17.512], [0.078, 0.478, 18.168], [6.723, 4.031, 19.439], [-0.358, 0.676, 23.12], [1.392, 1.826, 22.692], [9.589, 5.967, 16.264], [1.858, 1.444, 17.832], [1.567, 7.69, 19.103], [6.64, 4.49, 21.594], [7.862, 0.954, 15.329], [-0.358, 4.49, 21.594], [5.489, 9.876, 15.062], [1.811, 8.284, 17.235], [8.485, 3.702, 17.412], [8.181, 2.512, 18.974], [1.394, 5.604, 21.303], [0.173, 4.715, 14.951], [3.137, 8.367, 23.064], [8.39, 3.078, 21.111], [4.886, 3.35, 18.876], [4.986, 9.746, 17.67], [2.63, 2.581, 13.194], [1.309, 3.718, 16.676], [9.842, 0.221, 14.502], [4.45, 4.386, 17.128], [3.437, 0.154, 18.051], [3.51, 0.828, 13.566], [3.843, 3.311, 12.074], [3.613, 3.036, 15.1], [9.685, 8.462, 14.507], [-0.3, 2.298, 18.889], [4.266, 1.533, 18.774], [1.787, 4.313, 13.718], [7.722, 8.913, 17.008], [8.677, 5.709, 18.209], [0.319, 10.354, 12.71], [2.556, 6.415, 13.332], [3.09, 6.384, 16.873], [2.211, 2.13, 16.052], [8.815, 7.252, 13.341], [3.248, 0.368, 16.07], [4.174, 5.72, 14.935]]}, "run_times": ["melt and quench of 2 cells with the learned potential PET-MAD, 64 runs (166 atoms): 2,174 to 5,168 s each on 4 vCPUs (AMD EPYC, Intel Xeon).", "r²SCAN relaxation, 128 runs (166 atoms): 127 to 1,199 s each on 16 vCPUs (AMD EPYC, Intel Xeon).", "HSE06 single point, 3 runs (166 atoms): 508 to 997 s each on 16 vCPUs (AMD EPYC, Intel Xeon)."]}